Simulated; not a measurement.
{"formula": "CsRbGeSe3", "space_group": "C2/m", "property": "spin–orbit splittings at the band edges", "method": {"name": "r²SCAN with spin–orbit coupling", "program": "dft", "known_error": "In our tests on 11 semiconductors with no atom heavier than tellurium, r²SCAN's split-off energies were typically 5% under the measured ones (in Carrier and Wei, arXiv:cond-mat/0403409), while its gaps are usually too narrow, and its spin splittings have had only one test against measurement (Sakano et al., arXiv:1205.3005)."}, "notes": ["The bands, and so the gap, were made self-consistent with spin–orbit coupling, with no atom moved.", "The crystal has an inversion, which with time reversal keeps every level twofold, so no band's spins are split.", "Coordinates of k are in the reciprocal axes of the conventional cell.", "The remaining notes are on the crystal's structure and ground state.", "The gap in r²SCAN+rVV10 is typically 20 to 30% too narrow, by our tests."], "values": {"r²SCAN_gap_without_the_coupling_eV": 1.91, "r²SCAN_gap_with_the_coupling_eV": 1.91, "valence_top_at": "Γ", "conduction_bottom_at": "zone-boundary point k = (1, 0, −0.5)", "valence_spin_splitting_meV": 0, "valence_spin_splitting_coefficient_α_eV_Å": 0, "conduction_spin_splitting_meV": 0, "conduction_spin_splitting_coefficient_α_eV_Å": 0}, "structure": {"cell": {"a": 14.046, "b": 7.239, "c": 10.212, "beta": 125.55}, "sites": [["Cs", "4i", 0.1992, 0, 0.8226], ["Rb", "4i", 0.4156, 0, 0.6376], ["Ge", "4i", 0.1212, 0, 0.1883], ["Se", "4g", 0, 0.2467, 0], ["Se", "4i", 0.1143, 0, 0.4073], ["Se", "4i", 0.3037, 0, 0.2397]], "relaxed_in": "r²SCAN+rVV10", "starting_structure": "a calculated one, made by putting other elements into a structure from the Materials Project or the Crystallography Open Database and relaxing it with the learned potential PET-OMat"}, "ground_state": {"method": "r²SCAN+rVV10", "program": "dft", "energy_above_hull_meV_per_atom": 0, "magnetic_order": "none"}, "notes_on_the_results": {"notes": ["Without the coupling, neither edge is a threefold level that lies clear of the other bands, so no split-off energy is given."]}, "run_times": {"this_property": ["r²SCAN single point, 2 runs (12 atoms): 11 s (30 k-points) and 22 s (100 k-points) on 4 vCPUs (Intel Xeon).", "r²SCAN single point with band energies (12 atoms, 30 k-points, bands at 73 k-points): 14 s on 16 vCPUs (AMD EPYC).", "r²SCAN single point with band energies (12 atoms, 30 k-points, bands at 32 k-points): 23 s on 4 vCPUs (Intel Xeon).", "r²SCAN+SOC single point with band energies (12 atoms, 30 k-points, with a search for the band edges over many further k-points): 20 s on 16 vCPUs (AMD EPYC).", "Together these used 13 vCPU-minutes."]}}